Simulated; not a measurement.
{"formula": "InTe", "space_group": "P6_3/mmc", "property": "large polarons", "method": {"name": "r²SCAN+rVV10, by Fröhlich's model and Feynman's solution of it, from the band masses, the Born charges and the vibrations at Γ, with the response to a field in r²SCAN", "program": "dft", "known_error": "In our tests on six simple semiconductors and halides, the electrons' coupling lay within 20% of the value that follows from measurements in five (listed by Devreese, arXiv:cond-mat/0004497) and was half of it in CuCl (whose measured phonon we took from memory), and holes, edges of d or f bands and compounds of Pb, Bi or Po weren't tested."}, "notes": ["Spin–orbit coupling is left out. Where an edge is made of the levels of In or Te, other than s levels, it can change that carrier's mass severalfold, and the other values change with the mass.", "Masses are in electron masses, at the polar phonons' energy from each band edge, and α is the Fröhlich coupling. The model leaves out short-range forces, which can trap a carrier whatever its α.", "The remaining notes are on the crystal's structure and ground state.", "Without spin–orbit coupling, a narrow gap in r²SCAN+rVV10 of a compound of Sb, Te, Hg or Tl can be too wide as well as too narrow.", "With spin–orbit coupling a gap in r²SCAN+rVV10 is usually too narrow, so it needn't be nearer the real one than the gap without."], "caution": "Some of these results are doubtful; see the notes after them.", "values": {"electron_frohlich_coupling": 0.322, "electron_polaron_binding_meV": 6.6, "electron_polaron_mass_m_e": 0.29, "hole_frohlich_coupling": 0.379, "hole_polaron_binding_meV": 7.8, "hole_polaron_mass_m_e": 0.23, "mean_longitudinal_polar_phonon_meV": 20}, "structure": {"cell": {"a": 4.307, "c": 17.887}, "sites": [["In", "4f", "1/3", "2/3", 0.1723], ["Te", "4f", "1/3", "2/3", 0.595]], "relaxed_in": "r²SCAN+rVV10", "starting_structure": "a calculated one from the Alexandria database"}, "ground_state": {"method": "r²SCAN+rVV10", "program": "dft", "energy_above_hull_meV_per_atom": 0, "magnetic_order": "none"}, "notes_on_the_results": {"notes": ["ε∞ is 8.34 and ε₀ is 10.4, and 1/ε∞ − 1/ε₀, as a mean over directions, is 0.0231. The longitudinal polar modes that screen most lie at about 20 meV.", "Electrons, at M: the conductivity mass is 0.27, and α uses ⟨√m⟩² = 0.28. Summed over the polar modes, α is 0.32, and with a mean phonon of 20 meV the length √(ħ/2mω) is 25.7 Å. The polaron is bound by 6.6 meV, and its mass is 0.29.", "Holes, at Γ: the conductivity mass is 0.21, and α uses ⟨√m⟩² = 0.34. Summed over the polar modes, α is 0.38, and with a mean phonon of 20 meV the length √(ħ/2mω) is 23.5 Å. The polaron is bound by 7.8 meV, and its mass is 0.23. With the band's anisotropy, the coupling is taken to add to the polaron's mass as α = 0.57 would in a round band. By direction and band, the masses run from about 0.073 to 1.1 or more, so one mass stands for them only roughly.", "The lowest vibration at Γ, at 16 cm⁻¹, is too near zero to tell whether the crystal would distort.", "With so narrow a calculated gap, ε∞ and a light band's mass can be far off, and the polarons' values with them."]}, "run_times": {"this_property": ["r²SCAN+rVV10 finite-difference Γ-point phonons with their ground state (8 atoms, 98 k-points): 13 s on 16 vCPUs (AMD EPYC).", "r²SCAN DFPT permittivity and Born charges with their ground state (8 atoms, 98 k-points, 300-point k-mesh for the density and further k-points of its own for the field's response): 36 s on 16 vCPUs (AMD EPYC).", "r²SCAN+rVV10 single point with band energies, 2 runs (8 atoms, 98 k-points): 15 s (bands at 42 k-points) and 16 s (bands at 49 k-points) on 4 vCPUs (AMD EPYC).", "Together these used 15 vCPU-minutes."]}}